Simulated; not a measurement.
{"material": "amorphous Sb₂₁Ge₁₀Te₅₉Se₁₀", "family": "infrared chalcogenide glasses", "design": {"base": "Te", "second": "Se", "second_percent": 10, "third": "Ge", "third_percent": 10, "fourth": "Sb", "fourth_percent": 21}, "nominal_atomic_percent": {"Ge": 10.0, "Sb": 21.0, "Se": 10.0, "Te": 59.0}, "method": "One cell of this glass, which learned potentials quenched from the melt and DFT then relaxed. One cell's values scatter about the glass's. The melts were cooled under a load, which was chosen to bring six trial glasses near their measured densities. So fast a quench leaves more disorder than a real glass has, and the composition may really crystallise or unmix. VASP then calculated the cells in r²SCAN+rVV10 at one k-point, without spin. A cell counts as relaxed if no force is over 0.15 eV/Å. A learned potential proposes how the ions follow a strain or a field, and directions in which it slides are pinned. That can leave one cell's modulus a fifth too high. The moduli are Voigt's averages, an upper bound. Neighbours are counted within 0.4 Å of the sum of their covalent radii but not across four-membered rings, and their means are over the atoms. The mean bond length averages each kind of bond's median. The formation energy is from the elements' crystals and molecules, whose runs had their own cutoff and k-meshes, with no correction. The electrons' responses are plain r²SCAN's. The spectrum is of independent electrons on a finer mesh, with the empty bands raised by HSE06's shift. Tauc's line is fitted where α is 100,000 to 400,000 per cm. The index is at 1550 nm, from that spectrum alone. The index leaves out the defects' absorption, below the Tauc gap or under 0.25 eV in r²SCAN. A nearly gapless cell's index can be a fifth from the others'.", "check_against_measurements": {"summary": "Against measurements on chalcogenide films and glasses, this method's mean error, and its root-mean-square error in a change, were: density 3% low and 4% (32 cases, and 1 with no value); Young's modulus 14% low and 20% (32 cases); index 7% high and 11% (18 cases); dielectric constant κ 4% high and 24% (8 cases, and 2 with no value); Tauc gap 22% low and 29% (27 cases). Over amorphous materials of all sorts, they were 1% high and 2% for 50 bond lengths, and 1% high and 13% for 53 coordination numbers. Between like materials the Tauc gap did no better than predicting no change. There were too few cases to judge dielectric constant κ. No formation energy or thermal conductivity was compared.", "properties": {"density": {"bar": "met", "least_change_taken_as_resolved": "10%"}, "Young's modulus": {"bar": "missed, with an error in a change of 20%, against a bar of 13% and 44% for predicting no change", "least_change_taken_as_resolved": "22%"}, "refractive index": {"bar": "missed, with an error in a change of 11%, against a bar of 3.5% and 22% for predicting no change", "least_change_taken_as_resolved": "13%"}, "mean bond length": {"bar": "missed, with an error in a change of 2.7% among films, against a bar of 2% and 22% for predicting no change", "least_change_taken_as_resolved": "4%"}, "mean coordination number": {"bar": "missed, with an error in a change of 13% (15% among films), against a bar of 10% and 69% for predicting no change", "least_change_taken_as_resolved": "17%"}}, "failed": {"Tauc gap, between like materials": "an error in a change of 29%, against a bar of 9% and 24% for predicting no change"}}, "atoms_in_the_cell": {"Ge": 10, "Sb": 22, "Se": 10, "Te": 60}, "density_g_per_cm3": 5.626, "youngs_modulus_gpa": 20.624, "mean_coordination": 2.627, "mean_bond_length_angstrom": 2.806, "formation_energy_ev_per_atom": 0.0, "bulk_modulus_gpa": 17.251, "shear_modulus_gpa": 7.928, "failures": [], "structure_from_the_learned_potential": {"cubic_cell_side_angstrom": 15.045, "positions_angstrom": {"Ge": [[9.807, 7.384, 13.285], [8.905, 0.312, 0.367], [4.528, 0.859, 13.968], [11.716, 7.707, 1.627], [13.209, 12.555, 4.698], [5.851, 8.013, 0.878], [4.187, 6.006, 4.719], [0.98, 2.333, 14.158], [10.104, 14.588, 4.4], [1.046, 6.437, 2.83]], "Sb": [[1.262, 14.155, 5.788], [12.683, 0.3, 8.313], [13.727, 11.222, 13.136], [5.613, 11.5, 4.716], [6.149, 11.942, 0.496], [3.044, 12.938, 12.85], [1.016, 5.594, 10.935], [0.439, 6.57, 6.435], [10.105, 12.45, 8.802], [9.514, 0.727, 11.272], [0.349, 13.979, 0.514], [1.251, 2.849, 3.683], [0.745, 2.524, 8.38], [4.467, 7.843, 10.782], [9.452, 4.261, 11.715], [7.74, 10.859, 11.56], [8.186, 2.985, 6.778], [9.954, 4.831, 2.647], [4.452, 1.621, 6.117], [4.395, 4.946, 8.545], [4.792, 13.145, 8.023], [10.82, 7.942, 9.357]], "Se": [[14.481, 1.051, 10.082], [3.291, 2.871, 14.37], [3.846, 14.121, 0.296], [5.173, 7.649, 6.631], [11.605, 14.086, 10.464], [7.811, 8.12, 12.146], [7.539, 9.668, 0.792], [11.428, 6.367, 11.874], [0.803, 11.503, 14.617], [0.798, 0.161, 13.149]], "Te": [[12.915, 14.335, 14.187], [14.397, 8.472, 12.433], [6.227, 14.343, 5.904], [11.183, 5.552, 7.509], [3.281, 11.392, 6.3], [2.217, 9.019, 12.38], [2.623, 14.982, 8.298], [14.676, 12.533, 10.813], [6.12, 2.419, 8.686], [10.978, 9.214, 14.651], [0.374, 12.183, 3.449], [13.71, 12.703, 7.303], [6.991, 14.546, 2.265], [6.428, 6.573, 2.953], [12.273, 5.238, 1.025], [7.713, 13.438, 9.95], [7.929, 6.737, 9.746], [10.285, 2.754, 9.336], [3.027, 0.523, 3.769], [14.18, 4.895, 8.855], [10.596, 10.473, 10.96], [6.153, 3.469, 4.671], [2.158, 8.081, 4.506], [5.643, 10.098, 9.613], [14.487, 1.489, 5.984], [2.656, 7.475, 8.67], [3.332, 8.621, 0.984], [8.467, 5.854, 6.952], [13.719, 8.666, 9.22], [2.823, 6.59, 13.986], [10.136, 7.452, 3.638], [2.113, 11.379, 10.38], [13.744, 8.854, 6.434], [11.005, 13.115, 0.796], [6.848, 8.622, 4.939], [10.862, 2.309, 13.272], [10.51, 9.286, 6.78], [2.925, 4.718, 2.234], [6.815, 2.053, 14.579], [9.031, 13.091, 13.811], [13.689, 9.252, 2.322], [6.897, 2.54, 11.764], [14.151, 5.32, 4.212], [8.67, 5.487, 14.693], [9.811, 14.939, 6.921], [4.025, 11.254, 2.356], [12.517, 14.741, 3.509], [8.114, 10.552, 7.28], [5.881, 6.008, 14.226], [2.652, 4.189, 6.377], [0.102, 7.536, 0.657], [14.576, 4.1, 12.943], [8.863, 12.509, 3.37], [8.982, 1.592, 3.329], [11.337, 10.855, 4.04], [4.63, 14.952, 11.565], [2.977, 3.607, 10.629], [10.925, 3.25, 4.81], [14.695, 2.086, 1.403], [4.964, 10.83, 13.205]]}}, "structure_relaxed_by_dft": {"cubic_cell_side_angstrom": 15.179, "positions_angstrom": {"Ge": [[9.852, 7.733, 13.367], [8.971, 0.448, 0.201], [4.551, 0.814, 14.038], [11.874, 7.862, 1.657], [13.304, 12.719, 4.89], [5.853, 8.028, 0.85], [4.338, 5.864, 4.684], [1.043, 2.39, 14.309], [10.042, 14.786, 4.335], [1.164, 6.413, 2.925]], "Sb": [[1.141, 14.375, 5.902], [12.641, 0.442, 8.587], [13.94, 11.445, 13.392], [5.445, 11.519, 4.771], [6.063, 12.021, 0.445], [3.038, 12.986, 12.878], [1.024, 5.737, 10.866], [0.663, 6.651, 6.585], [10.093, 12.454, 8.658], [9.64, 0.401, 11.457], [0.484, 14.192, 0.549], [1.242, 2.831, 3.759], [0.656, 2.578, 8.444], [5.176, 7.857, 10.658], [9.472, 4.101, 12.02], [7.782, 11.204, 11.654], [8.263, 3.01, 6.863], [10.088, 4.886, 2.301], [4.485, 1.472, 6.196], [4.466, 4.738, 8.67], [4.506, 13.136, 8.183], [11.031, 8.038, 9.535]], "Se": [[14.565, 1.098, 10.187], [3.379, 2.848, 14.538], [3.861, 14.258, 0.28], [5.474, 7.509, 6.531], [11.724, 14.141, 10.608], [7.82, 8.524, 12.409], [7.452, 9.768, 0.905], [11.515, 6.841, 11.86], [0.938, 11.687, 14.799], [0.836, 0.218, 13.313]], "Te": [[13.125, 14.514, 14.449], [14.526, 8.641, 12.724], [6.151, 14.12, 6.043], [11.064, 5.492, 7.883], [3.092, 11.445, 6.36], [2.13, 8.796, 12.459], [2.641, 0.098, 8.343], [14.861, 12.706, 10.99], [6.219, 2.166, 8.694], [11.057, 9.463, 14.878], [0.32, 12.404, 3.589], [13.7, 12.906, 7.468], [6.877, 14.68, 2.281], [6.552, 6.433, 2.788], [12.592, 5.463, 0.957], [7.828, 13.715, 9.824], [7.9, 6.824, 9.944], [10.278, 2.566, 9.589], [2.946, 0.426, 3.856], [14.266, 4.962, 8.808], [10.584, 10.732, 11.006], [6.352, 3.26, 4.677], [2.416, 8.013, 4.578], [5.803, 10.402, 9.628], [14.514, 1.553, 6.021], [3.036, 7.383, 8.817], [3.337, 8.715, 1.065], [8.291, 5.958, 7.194], [13.892, 8.756, 9.426], [2.883, 6.631, 14.287], [10.232, 7.364, 3.58], [2.079, 11.447, 10.486], [14.157, 8.941, 6.655], [11.115, 13.392, 0.932], [6.923, 8.511, 4.693], [10.736, 2.21, 13.785], [10.819, 9.559, 6.451], [2.999, 4.655, 2.247], [6.828, 2.108, 14.679], [9.216, 13.327, 13.898], [13.936, 9.318, 2.399], [7.016, 2.574, 11.831], [14.436, 5.364, 4.421], [8.774, 5.735, 14.658], [9.771, 15.166, 6.832], [3.922, 11.501, 2.335], [12.528, 14.8, 3.51], [8.347, 10.511, 7.26], [5.817, 6.158, 14.154], [2.797, 4.045, 6.426], [0.126, 7.528, 0.773], [14.909, 4.27, 13.097], [8.648, 12.767, 3.308], [9.016, 1.681, 3.042], [11.451, 10.995, 4.119], [4.795, 15.022, 11.656], [2.858, 3.584, 10.732], [10.874, 3.247, 4.574], [14.849, 2.163, 1.407], [4.89, 10.846, 13.33]]}}, "run_times": ["melt and quench on a learned NEP in LAMMPS, and an anneal on PET-MAD-S 1.6, 6 runs (98 to 102 atoms): 907 to 1,454 s each on 4 vCPUs (AMD EPYC).", "r²SCAN+rVV10 relaxation in VASP, 6 runs (98 to 102 atoms): 782 to 2,384 s each on 16 vCPUs (AMD EPYC, Intel Xeon).", "r²SCAN response to a field in VASP, 2 runs (98 to 102 atoms): 2,359 to 2,889 s each on 16 vCPUs (Intel Xeon).", "r²SCAN+rVV10 elastic constants in VASP, 6 runs (98 to 102 atoms): 784 to 1,094 s each on 16 vCPUs (AMD EPYC, Intel Xeon).", "HSE06 levels in VASP, 4 runs (98 to 102 atoms): 102 to 276 s each on 16 vCPUs (AMD EPYC).", "r²SCAN optical spectrum in VASP, 4 runs (98 to 102 atoms): 491 to 978 s each on 16 vCPUs (AMD EPYC, Intel Xeon).", "r²SCAN response to a field in VASP, with no result, 2 runs: 73 to 133 s each on 16 vCPUs (AMD EPYC, Intel Xeon).", "r²SCAN+rVV10 force constants in VASP (102 atoms): 822 s on 16 vCPUs (AMD EPYC)."]}